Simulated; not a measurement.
{"material": "amorphous La₄₆Si₃₅Ti₁₉ oxide", "nominal_atomic_percent": {"La": 16.61, "O": 63.9, "Si": 12.64, "Ti": 6.86}, "how_its_cells_were_made": "The learned potential PET-MAD-S 1.6 cooled 6 melts of about 99 atoms (starting temperature 3700 to 4000 K) at 80 to 88 K/ps, with its pressure corrected to DFT's, to 45% of their starting temperature, and then to 300 K in a few ps. VASP, in r²SCAN+rVV10 without spin, then relaxed each glass's atoms and volume at 0 K. Springs kept the hot anions from pairing. So fast a quench leaves more disorder than a real glass has, and the composition may really crystallise or unmix.", "cell": "Number 1 of 6. One cell's values scatter about the glass's.", "atoms_in_the_cell": {"La": 16, "O": 62, "Si": 12, "Ti": 7}, "structure": {"method": "A learned potential's quench, last relaxed in r²SCAN+rVV10 by our DFT code.", "cubic_cell_side_angstrom": 11.148, "positions_angstrom": {"La": [[2.29, 8.75, 5.59], [4.31, 5.45, 7.32], [8.04, 2.18, 2.38], [2.62, 10.21, 10.44], [4.43, 5.82, 3.36], [8.32, 7.31, 8.56], [0.84, 8.04, 2.14], [8.0, 0.02, 9.34], [4.22, 6.39, 10.83], [10.17, 10.44, 4.32], [7.93, 8.18, 1.56], [0.52, 2.17, 10.07], [4.56, 2.49, 0.98], [6.29, 8.61, 5.26], [0.73, 5.32, 5.11], [7.62, 4.56, 5.44]], "O": [[4.19, 3.85, 9.58], [7.5, 2.21, 4.69], [3.17, 1.5, 10.37], [9.93, 0.85, 2.53], [9.57, 9.57, 8.56], [9.11, 7.22, 10.74], [0.46, 10.11, 6.37], [4.18, 9.4, 4.22], [3.54, 4.81, 1.36], [9.41, 1.04, 6.05], [10.28, 4.27, 10.01], [0.76, 2.0, 6.16], [6.66, 3.45, 0.72], [2.31, 4.25, 6.5], [1.12, 0.64, 1.21], [8.36, 8.3, 3.88], [4.41, 8.34, 7.03], [0.69, 9.46, 0.35], [10.02, 9.48, 2.13], [8.61, 7.65, 6.27], [8.93, 4.78, 0.89], [0.93, 0.11, 9.03], [2.35, 3.97, 3.68], [3.33, 10.47, 1.64], [9.91, 0.8, 10.77], [3.45, 7.68, 1.65], [9.95, 6.81, 1.95], [3.29, 2.1, 5.46], [2.92, 1.49, 2.94], [5.81, 7.78, 3.08], [5.7, 6.8, 8.74], [7.95, 10.44, 0.54], [2.45, 2.3, 8.1], [4.91, 1.62, 8.33], [2.34, 6.83, 4.13], [5.97, 3.64, 6.99], [6.89, 1.0, 6.96], [6.47, 6.12, 0.79], [5.75, 9.47, 1.16], [6.17, 0.85, 1.95], [9.5, 5.94, 4.52], [4.3, 8.72, 9.75], [11.14, 4.46, 2.82], [9.98, 3.61, 5.6], [1.55, 3.17, 0.75], [7.69, 10.66, 4.91], [10.9, 8.07, 4.63], [2.69, 6.3, 9.05], [7.92, 4.41, 3.17], [6.64, 9.17, 8.31], [5.9, 0.42, 10.55], [8.76, 5.06, 7.58], [1.5, 8.68, 8.62], [10.11, 2.51, 8.08], [1.4, 10.34, 3.48], [7.48, 2.47, 8.88], [0.95, 5.96, 0.69], [11.13, 6.62, 9.23], [1.35, 6.84, 6.86], [4.8, 3.25, 3.42], [5.63, 6.08, 5.44], [7.63, 4.98, 9.86]], "Si": [[2.2, 2.65, 6.54], [2.14, 0.15, 2.39], [10.34, 2.35, 6.48], [1.36, 7.03, 8.47], [6.39, 10.9, 0.77], [3.37, 2.71, 3.93], [9.38, 7.52, 4.86], [5.22, 8.38, 8.46], [6.27, 2.29, 7.79], [3.73, 2.38, 9.13], [7.36, 4.85, 0.31], [7.79, 0.94, 5.6]], "Ti": [[0.16, 9.92, 8.13], [4.47, 8.97, 2.45], [8.83, 3.9, 8.87], [10.42, 5.96, 10.9], [10.54, 10.91, 1.05], [1.68, 4.51, 1.74], [9.53, 5.22, 2.68]]}}, "density": {"method": "The volume that VASP's r²SCAN+rVV10 gave after the learned potential's quench.", "known_error": "It was 4% from the measured density (root mean square) in 45 oxide glasses and dense films.", "g_per_cm3": 4.66}, "thermal_conductivity": {"method": "Calculated by the harmonic theory of Allen and Feldman, in r²SCAN+rVV10 without spin, by our plane-wave PAW DFT code. That relaxed the cell's atoms again at its volume, to 0.003 eV/Å, and found its force constants by perturbation theory, at 500 eV and Γ. They were interpolated to 4×4×4 wavevectors, with the long-ranged forces of the Born charges. A mode's diffusivity sums its couplings to the others by the heat flux, and we gave that sum's delta function a Gaussian's standard deviation of 1.1 meV, which is four spacings of the lower half of the modes. The modes have Bose–Einstein statistics, and the structure is frozen at every temperature. Anharmonicity, the long free paths of sound waves, any electrons' heat and a film's interfaces are left out.", "known_error": "It usually reads low, and it failed its check on films. For about 55 bulk oxide glasses at room temperature, it gave a median 0.8 of the measured value, and 0.65 to 1.1 for eight in ten. About a quarter of those were measured as diffusivities, which we multiplied by our own heat capacities. For 19 oxide and nitride films the median was 0.8 too, but that range was 0.5 to 1.6, and it predicted the changes between one laboratory's films no better than assuming none. In–Zn and In–Ga–Zn oxides read 0.45 to 0.75, and no oxide of Hf or Zr could be checked. Other temperatures are nearly unchecked, and the cold values can be much lower still, as Si₃N₄'s was at 100 K.", "at_300_k_w_per_m_k": 0.68, "along_x_y_and_z_at_300_k_w_per_m_k": [0.718, 0.605, 0.718], "by_temperature_w_per_m_k": {"100 K": 0.367, "150 K": 0.491, "200 K": 0.577, "250 K": 0.637, "300 K": 0.68, "400 K": 0.736, "500 K": 0.768, "600 K": 0.788}}, "dielectric_response": {"method": "Perturbation theory in r²SCAN+rVV10 by our DFT code, on a shifted 2×2×2 mesh, with the ions' part from the harmonic modes at Γ. One soft mode can dominate that part in a cell.", "known_error": "These weren't themselves checked against measurements. In 356 oxide cells both constants were a median 2% above those of a method in VASP, whose static constant erred by about 25% against measured oxides. That one was 1.6 to 1.8 times too high for five of nine films with much La or Zr, and only 0.4 to 0.6 of the four highest measured constants, those of Nb₂O₅, SrTa₂O₆, LaLuO₃ and a bismuth borate.", "electronic_dielectric_constant": 3.61, "static_dielectric_constant": 16.6, "mean_born_charges_e": {"La": 4.11, "O": -2.17, "Si": 3.3, "Ti": 4.14}}, "run_times": ["r²SCAN+rVV10 relaxation, perturbation theory with a field and Allen–Feldman sums in our DFT code (97 atoms): 668 s on 16 vCPUs (AMD EPYC)."]}